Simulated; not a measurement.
{"formula": "Na2TaVSe4", "space_group": "P-6m2", "property": "electric field gradients and quadrupole couplings", "method": {"name": "r²SCAN", "program": "dft", "known_error": "In our tests on 74 crystals, none a known magnet or with a U, 83 quadrupole couplings lay typically 10% from the measured ones, but small ones can be far off, and in four salts with nearly degenerate d orbitals Fe's Mössbauer splittings were mostly 1.6 to 3 times too large."}, "notes": ["The gradients are for atoms at rest. Vzz is the tensor's principal value of largest size. A coupling is the size of eQVzz/h, for the isotope's tabulated quadrupole moment Q (Stone, IAEA, INDC(NDS)-0833, 2021). A site's number counts its element's sites in the structure's order.", "Spin–orbit coupling is left out, which can move the gradients at and beside Ta. In our tests it moved some heavy elements' by next to nothing, and Bi's in Bi₂Se₃ by over half.", "The gradients are those of the magnetic state, whose order, uneven filling of the orbitals or slight distortion can give a site a gradient or an asymmetry that the structure's symmetry forbids. Where it makes a site's atoms differ, the largest is given. An NQR line leaves out the hyperfine field of that order, which would split it.", "The remaining notes are on the crystal's structure and ground state.", "r²SCAN can give a metal moments that are too large, or that the real one lacks, and can choose the wrong order."], "caution": "Some of these results are doubtful; see the notes after them.", "structure": {"cell": {"a": 3.563, "c": 14.701}, "sites": [["Na", "2g", 0, 0, 0.2537], ["Ta", "1a", 0, 0, 0], ["V", "1b", 0, 0, 0.5], ["Se", "2h", "1/3", "2/3", 0.111], ["Se", "2i", "2/3", "1/3", 0.3945]], "relaxed_in": "r²SCAN", "starting_structure": "a calculated one from the Open Quantum Materials Database"}, "values": {"sites": {"Na": {"Vzz_1e21_V_per_m2": -0.7, "asymmetry": 0.03, "Vzz_axis": "along c", "isotope": "23Na", "quadrupole_coupling_size_MHz": 1.75, "highest_NQR_line_MHz": 0.877}, "Ta": {"Vzz_1e21_V_per_m2": -9.95, "asymmetry": 0.03, "isotope": "181Ta", "quadrupole_coupling_size_MHz": 762, "highest_NQR_line_MHz": 163}, "V": {"Vzz_1e21_V_per_m2": 3.34, "asymmetry": 0.66, "isotope": "51V", "quadrupole_coupling_size_MHz": 4.2, "highest_NQR_line_MHz": 0.858}, "Se1": {"Vzz_1e21_V_per_m2": -2.48, "asymmetry": 0.02}, "Se2": {"Vzz_1e21_V_per_m2": -2.78, "asymmetry": 0.86}}}, "ground_state": {"method": "r²SCAN", "program": "dft", "energy_above_hull_meV_per_atom": 49, "magnetic_order": "antiferromagnetic"}, "notes_on_the_results": {"notes": ["Among the atoms of Na, Vzz lies along 4 different directions.", "At Ta, V, Se1 and Se2, a coarser mesh of k-points may change the gradient by up to a quarter, or by 0.04 × 10²¹ V/m² where it is small.", "Where the asymmetry is near 1, Vzz's sign and axis say little.", "The remaining notes are on the crystal's structure and ground state.", "In its magnetic order, a distortion shifts atoms by up to 0.02 Å, which is averaged out in the structure that is given.", "The ground state's bands, in r²SCAN, touch or overlap only slightly, and that functional can close a real gap.", "Spin–orbit coupling takes the ground state's density of states at the Fermi level from 0.17 to 0.12 per eV per atom."]}, "run_times": {"this_property": ["r²SCAN single point with electric field gradients, 2 runs (32 atoms, spin-polarised): 2.3 min (80 k-points) and 2.4 min (168 k-points) on 16 vCPUs (Intel Xeon)."]}}